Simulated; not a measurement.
{"formula": "Hf3Rh2Au3", "space_group": "P-62m", "property": "Mössbauer parameters", "of": {"nucleus": "197Au"}, "method": {"name": "r²SCAN", "program": "dft", "known_error": "Those of linear gold(I) were 11 to 38% too small, and those of square-planar gold(III) up to 1.9 mm/s off, most of all where the measured one is near zero."}, "notes": ["Spin–orbit coupling is left out, which can move the gradients at and beside Hf and Au. In our tests it moved some heavy elements' by next to nothing, and Bi's in Bi₂Se₃ by over half.", "The line was fitted to shifts from −1.47 to +2.45 mm/s, so one outside that range may be further off."], "values": {"sites": {"Au": {"isomer_shift_mm_per_s": null, "quadrupole_splitting_mm_per_s": 3.33, "Vzz_1e21_V_per_m2": 31.2, "asymmetry": 0.21, "Vzz_axis": "along c"}}}, "structure": {"cell": {"a": 7.194, "c": 3.222}, "sites": [["Hf", "3f", 0.4121, 0, 0], ["Rh", "2d", "1/3", "2/3", 0.5], ["Au", "3g", 0.7707, 0, 0.5]], "relaxed_in": "r²SCAN", "starting_structure": "a calculated one from the Alexandria database"}, "ground_state": {"method": "r²SCAN", "program": "dft", "energy_above_hull_meV_per_atom": 34, "magnetic_order": "none"}, "notes_on_the_results": {"notes": ["The parameters are for atoms at rest. Velocities are for the γ ray of 77.3 keV. The splitting has the sign of eQVzz, for the ground level's tabulated quadrupole moment Q of +547 mb (Stone, IAEA, INDC(NDS)-0833, 2021).", "At Au the isomer shift comes out as +3.70 mm/s.", "By Löwdin's projections in the DFT code, Au's d orbitals hold 9.58 electrons, and dxy + dx²−y² − (dxz + dyz)/2 − dz² is −0.05, with z along the axis of Vzz. These counts move charge from anions to cations, so they compare only between sites with like neighbours, and to about 0.03 electron. A positive imbalance makes Vzz more positive, but uneven p orbitals, which aren't counted, often outweigh it.", "The isomer shift is against a source in Pt, from the density at the nucleus by a straight line that is fitted to the measured shifts of 12 sites. It misses those by nearly a fifth of their range, so the shift isn't given as a value."]}, "run_times": {"this_property": ["r²SCAN single point with electric field gradients (8 atoms, 3,600 k-points): 4.9 min on 4 vCPUs (Intel Xeon).", "r²SCAN single point with electric field gradients on a coarser k-mesh as a check (8 atoms, 1,620 k-points): 2.7 min on 4 vCPUs (Intel Xeon).", "r²SCAN single point (8 atoms, 735 k-points): 36 s on 4 vCPUs (AMD EPYC).", "Together these used 33 vCPU-minutes."]}}